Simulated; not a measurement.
{"formula": "RuPt6Zn", "space_group": "P4/mmm", "property": "relaxed structure and formation energy", "method": {"name": "r²SCAN", "program": "our DFT code", "known_error": "On alloys and other crystals with few anions or none in our tests, it missed measured formation enthalpies by 0.05 eV per atom and volumes by 1.5% on average. Its competing phases and elements may have used any of our builds. Put on one zero, their energies agreed within 0.13 meV per atom in nine of ten, but about one magnetic run in fifty ended in another state."}, "notes": ["A learned potential took the relaxation's first steps, and DFT finished it. No distortion of lower symmetry was looked for, except any that an order of spins or orbitals brings, so the crystal may be unstable against one.", "The values with spin–orbit coupling rest on a further run, with no atom moved and the spins started along c. All the others leave it out. In our tests on six compounds, our DFT code and VASP differed by 0.01 eV per atom on average in the coupling's effect on the formation energy.", "The hull is built from a list of measured and predicted phases of these elements, in the same method. Most of those were relaxed by a learned potential and then loosely by DFT, which in a few left the potential's cell as it was.", "In our tests the cohesive energies of 22 transition metals missed by 0.4 eV per atom on average, and a compound carries its elements' errors in proportion.", "The states at the Fermi level are averaged over about 0.1 eV.", "A label such as Pt1 counts that element's sites, in the structure's order.", "The formation energy is relative to hcp Ru, fcc Pt and hcp Zn.", "Our list of phases has no other structure of this formula, so none was compared.", "The magnetic orders were compared without spin–orbit coupling, which is strong on Ru, and can change which is lowest.", "r²SCAN can give a metal moments that are too large, or that the real one lacks, and can choose the wrong order."], "values": {"formation_energy_eV_per_atom": -0.18, "energy_above_hull_meV_per_atom": 29, "cohesive_energy_eV_per_atom": 5.41, "band_gap_eV": 0.0, "states_at_fermi_level_per_eV_per_atom": 0.79, "unenhanced_sommerfeld_coefficient_mJ_per_K2_per_mol_of_atoms": 1.86, "density_g_per_cm3": 18.54, "volume_Å3_per_atom": 14.97, "magnetic_order": "ferromagnetic", "kind_of_order_is_decided_in_this_method": true, "net_moment_μB_per_formula_unit": 3.81, "formation_energy_with_spin_orbit_eV_per_atom": -0.164, "band_gap_with_spin_orbit_eV": 0.0, "states_at_fermi_level_with_spin_orbit_per_eV_per_atom": 0.83, "dimensions_of_bonding": 3, "is_polar": false, "nearest_neighbours_Å": {"Pt–Pt": 2.76, "Pt–Zn": 2.76, "Ru–Pt": 2.77}, "neighbours": {"Ru": "12 Pt at 2.77 Å [cuboctahedron]", "Pt1": "4 Ru at 2.77 Å and 8 Pt at 2.77 Å [cuboctahedron]", "Pt2": "8 Pt at 2.76 Å and 4 Zn at 2.77 Å [cuboctahedron]", "Pt3": "8 Pt (2 at 2.76 and 6 at 2.77 Å), 2 Zn at 2.76 Å and 2 Ru at 2.77 Å [cuboctahedron]", "Zn": "12 Pt (8 at 2.76 and 4 at 2.77 Å) [cuboctahedron]"}, "shortest_distances_of_other_pairs_Å": {"Ru–Zn": 3.91, "Ru–Ru": 3.92, "Zn–Zn": 3.92}, "lowest_mixture_of_other_formulas": [{"formula": "Pt5Zn", "space_group": "Cmmm", "share_of_atoms": 0.75, "formation_energy_eV_per_atom": -0.267, "structure_is_from": "Alexandria"}, {"formula": "RuPt", "space_group": "P4/nmm", "share_of_atoms": 0.25, "formation_energy_eV_per_atom": -0.037, "structure_is_from": "Alexandria"}], "energy_above_that_mixture_meV_per_atom": 29}, "structure": {"cell": {"a": 3.916, "c": 7.811}, "sites": [["Ru", "1a", 0, 0, 0], ["Pt", "1c", 0.5, 0.5, 0], ["Pt", "1d", 0.5, 0.5, 0.5], ["Pt", "4i", 0, 0.5, 0.2509], ["Zn", "1b", 0, 0, 0.5]], "relaxed_in": "r²SCAN", "before_relaxation": {"source": "a calculated one from the Alexandria database", "space_group": "P4/mmm", "cell": {"a": 3.934, "c": 7.888}, "sites": [["Ru", "1a", 0, 0, 0], ["Pt", "1c", 0.5, 0.5, 0], ["Pt", "1d", 0.5, 0.5, 0.5], ["Pt", "4i", 0, 0.5, 0.249], ["Zn", "1b", 0, 0, 0.5]]}}, "run_times": {"relaxation_and_ground_state": ["The learned potential PET-MAD, first guess at the structure, which DFT may not use (8 atoms): 13 s on 4 vCPUs (AMD EPYC).", "Our DFT code, r²SCAN single point, 11 runs: from 8 s (8 atoms, 72 k-points, spin-polarised) to 36 s (8 atoms, 810 k-points, spin-polarised) on 4 vCPUs (AMD EPYC), summing to 3.5 min.", "Our DFT code, r²SCAN single point, 4 runs (spin-polarised): from 13 s (16 atoms, 150 k-points, light settings) to 32 s (32 atoms, 98 k-points, light settings) on 16 vCPUs (AMD EPYC), summing to 87 s.", "Our DFT code, r²SCAN relaxation, 4 runs (spin-polarised): from 9 s (8 atoms, 294 k-points, 5 steps) to 33 s (16 atoms, 392 k-points, 4 steps) on 16 vCPUs (AMD EPYC), summing to 70 s.", "Our DFT code, r²SCAN single point with band energies (8 atoms, 810 k-points, bands at 186 k-points, spin-polarised): 17 s on 16 vCPUs (AMD EPYC).", "Our DFT code, r²SCAN single point with density of states (8 atoms, 144 k-points, 1,152-point k-mesh for the density of states, spin-polarised): 27 s on 4 vCPUs (AMD EPYC).", "Our DFT code, r²SCAN+SOC single point with density of states (8 atoms, 144 k-points, 1,152-point k-mesh for the density of states): 27 s on 16 vCPUs (AMD EPYC).", "Together these used 70 vCPU-minutes."]}}